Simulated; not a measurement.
{"formula": "Gd2Mn2O7", "space_group": "Fd-3m", "property": "relaxed structure and formation energy", "method": {"name": "r²SCAN+U (U = 1.7 eV on Mn)", "program": "dft", "known_error": "On oxides and halides with a U in our tests, it missed measured formation enthalpies by 0.03 eV per atom and volumes by 1% on average. Its competing phases and elements may have used any of our builds. Put on one zero, their energies agreed within 0.13 meV per atom in nine of ten, but about one magnetic run in fifty ended in another state."}, "notes": ["A learned potential took the relaxation's first steps, and DFT finished it. No distortion of lower symmetry was looked for, except any that an order of spins or orbitals brings, so the crystal may be unstable against one.", "The hull is built from a list of measured and predicted phases of these elements, in the same method. Most of those were relaxed by a learned potential and then loosely by DFT, which in a few left the potential's cell as it was.", "The energies of the metals with a U, and of O₂, F₂ and Cl₂, each have a shift that is fitted to measured formation enthalpies.", "A label such as O1 counts that element's sites, in the structure's order.", "The formation energy is relative to ferromagnetic hcp Gd, Mn's fitted energy and O₂'s fitted energy.", "Our list of phases has no other structure of this formula, so none was compared.", "In our tests on oxides, the gap in r²SCAN with a U missed measured ones by 0.5 eV on average, and was about as often too wide as too narrow.", "r²SCAN+U can choose the wrong magnetic order, or give one to a crystal that really has none."], "caution": "Some of these results are doubtful; see the notes after them.", "structure": {"origin_choice": 2, "cell": {"a": 10.007}, "sites": [["Gd", "16c", 0, 0, 0], ["Mn", "16d", 0.5, 0.5, 0.5], ["O", "8a", 0.125, 0.125, 0.125], ["O", "48f", 0.4236, 0.125, 0.125]], "relaxed_in": "r²SCAN+U (U = 1.7 eV on Mn)", "before_relaxation": {"source": "a guess, made by putting other elements into another crystal's structure, and relaxing or resizing it with learned potentials", "space_group": "Fd-3m", "origin_choice": 2, "cell": {"a": 9.983}, "sites": [["Gd", "16c", 0, 0, 0], ["Mn", "16d", 0.5, 0.5, 0.5], ["O", "8a", 0.125, 0.125, 0.125], ["O", "48f", 0.424, 0.125, 0.125]]}}, "values": {"formation_energy_eV_per_atom": -2.83, "energy_above_hull_meV_per_atom": 0, "band_gap_eV": 1.37, "gap_is_direct": false, "least_direct_gap_eV": 1.49, "density_g_per_cm3": 7.11, "volume_Å3_per_atom": 11.39, "magnetic_order": "ferromagnetic", "kind_of_order_is_decided_in_this_method": true, "net_moment_μB_per_formula_unit": 20.0, "dimensions_of_bonding": 3, "is_polar": false, "nearest_neighbours_Å": {"Mn–O": 1.93, "Gd–O": 2.17}, "neighbours": {"Gd": "8 O (2 at 2.17 and 6 at 2.48 Å, the nearest two 180° apart)", "Mn": "6 O at 1.93 Å [MnO₆ octahedron, angles 85 to 95°]", "O1": "4 Gd at 2.17 Å", "O2": "2 Mn at 1.93 Å (133° apart) and 2 Gd at 2.48 Å"}, "shortest_distances_of_other_pairs_Å": {"Gd–Gd": 3.54, "Gd–Mn": 3.54, "Mn–Mn": 3.54}, "lowest_mixture_of_other_formulas": [{"formula": "GdMn2O5", "space_group": "Pbam", "share_of_atoms": 0.545, "formation_energy_eV_per_atom": -2.637, "structure_is_from": "the Materials Project"}, {"formula": "Gd5Mn2O12", "space_group": "C2/m", "share_of_atoms": 0.432, "formation_energy_eV_per_atom": -3.156, "structure_is_from": "our own calculations"}, {"formula": "O2", "share_of_atoms": 0.023}], "energy_above_that_mixture_meV_per_atom": -29}, "notes_on_the_results": {"notes": ["Through its 8 O, Gd shares edges with 6 Gd and 6 Mn. Through its 6 O, Mn shares edges with 6 Gd, and corners with 6 Mn (Mn–O–Mn 133°).", "The relaxed crystal is itself among the listed phases, one built by analogy with a form of Sm₂Mn₂O₇.", "The gap depends on the magnetic order: on the k-points of the final runs in r²SCAN+U, an order with opposed spins at +6.5 meV per Gd or Mn atom has a gap about 0.4 eV wider than the given order's.", "Occupations of the d shells' natural orbitals, out of 1 for each spin, with U = 1.7 eV on Mn: Mn, majority 0.99 × 3, 0.51 × 2 and minority 0.31 × 2, 0.12 × 2, 0.09.", "The band gap is indirect, from X to Γ. Both edges of the gap belong to the majority spin. The least direct gap within one spin lies at Γ."]}, "run_times": {"relaxation_and_ground_state": ["The learned potential PET-OMat, first guess at the structure, which DFT may not use (22 atoms): 6 s on 4 vCPUs (AMD EPYC).", "r²SCAN+U single point, 12 runs (spin-polarised): from 15 s (22 atoms, 3×3×3 k-mesh, light settings) to 47 s (22 atoms, 6×6×6 k-mesh) on 4 vCPUs (Intel Xeon), summing to 5.3 min.", "r²SCAN+U single point, 2 runs (44 atoms, 108 k-points, spin-polarised): 41 to 72 s each on 16 vCPUs.", "r²SCAN+U relaxation, 2 runs (spin-polarised): 18 s (22 atoms, 4×4×4 k-mesh, 5 steps) and 1.9 min (44 atoms, 108 k-points, 4 steps) on 16 vCPUs.", "r²SCAN+U single point with band energies, 2 runs (22 atoms, 6×6×6 k-mesh, spin-polarised): 9 s (bands at 5 k-points) and 24 s (bands at 20 k-points) on 16 vCPUs (Intel Xeon).", "Together these used 95 vCPU-minutes."]}}